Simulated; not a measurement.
{"formula": "BiAuBr6", "space_group": "P-1", "property": "effective masses", "method": {"name": "r²SCAN+rVV10 without spin–orbit coupling or phonons, as the bare bands' conductivity masses, averaged over each edge's carriers at 300 K", "program": "The DFT code and BoltzTraP2 26.3.1", "known_error": "We have no test on bands as narrow as its holes', whose masses depend strongly on the functional, and whose real carriers often hop as small polarons, while in our tests the electrons' masses of 12 semiconductors were 8% off HSE06's."}, "notes": ["A carrier's mass is the harmonic mean over directions.", "The distance to the next band is the least at one k-point, among the states within 0.1 eV of the edge.", "Spin–orbit coupling on its heavy atoms can change the masses markedly.", "Values are capped at 50 mₑ. A heavier mass is only rough, and the interpolation's noise can make it far too light.", "Coordinates of k are in the reciprocal axes of the conventional cell.", "The remaining notes are on the crystal's structure and ground state.", "In our tests on compounds of Rh, Ir, Pd, Pt or Au with oxygen or a halogen, the gap in r²SCAN+rVV10 was typically 30 to 50% narrower than HSE06's, which may itself be too wide."], "values": {"electron_mass_mₑ": 2.6, "electron_masses_by_direction_mₑ": {"at 8° from [1−10]": 1.2, "at 23° from the normal to the bc plane": 3.4, "normal to the ab plane": "over 50"}, "electron_density_of_states_mass_mₑ": 3.7, "effective_density_of_conduction_states_at_300_K_per_cm3": 1.8e+20, "conduction_bottom_at": "zone-boundary point k = (0.5, −0.5, 0.5)", "distance_to_the_next_conduction_band_eV": 0.08, "hole_mass_mₑ": 4.0, "hole_masses_by_direction_mₑ": {"at 5° from c": 2.7, "at 13° from b": 4.2, "at 6° from the normal to the bc plane": 7.5}, "hole_density_of_states_mass_mₑ": 4.5, "effective_density_of_valence_states_at_300_K_per_cm3": 2.4e+20, "valence_top_at": "near k = (0.08, 0.03, −0.53)", "distance_to_the_next_valence_band_eV": 0.01}, "structure": {"cell": {"a": 7.29, "b": 10.613, "c": 14.417, "alpha": 105.41, "beta": 94.13, "gamma": 110.01}, "sites": [["Bi", "2i", 0.0249, 0.6872, 0.1303], ["Bi", "2i", 0.406, 0.0768, 0.3797], ["Au", "1a", 0, 0, 0], ["Au", "1h", 0.5, 0.5, 0.5], ["Au", "2i", 0.3004, 0.6349, 0.766], ["Br", "2i", 0.0086, 0.9425, 0.2772], ["Br", "2i", 0.047, 0.4693, 0.2198], ["Br", "2i", 0.2168, 0.2857, 0.4893], ["Br", "2i", 0.242, 0.8965, 0.0309], ["Br", "2i", 0.2427, 0.9535, 0.5176], ["Br", "2i", 0.2471, 0.8441, 0.7507], ["Br", "2i", 0.263, 0.1987, 0.9736], ["Br", "2i", 0.2697, 0.5637, 0.0209], ["Br", "2i", 0.2776, 0.6266, 0.4953], ["Br", "2i", 0.3474, 0.4197, 0.7741], ["Br", "2i", 0.3528, 0.2584, 0.2471], ["Br", "2i", 0.4087, 0.8157, 0.2599]], "relaxed_in": "r²SCAN+rVV10", "starting_structure": "a measured one from the Crystallography Open Database"}, "ground_state": {"method": "r²SCAN+rVV10", "program": "dft", "energy_above_hull_meV_per_atom": 0, "magnetic_order": "none"}, "notes_on_the_results": {"notes": ["Electrons, whose edge lies at the zone-boundary point k = (0.5, −0.5, 0.5): 1.18 mₑ at 8° from [1−10], 3.39 at 23° from the normal to the bc plane and 210 normal to the ab plane, with a harmonic mean of 2.62. Their density-of-states mass, with all bands and valleys, is 3.75 mₑ. At the edge's own wavevector, the next band lies 0.22 eV higher. Among the states within 0.1 eV of the edge, that vertical distance falls to about 0.08 eV."]}, "run_times": {"this_property": ["r²SCAN+rVV10 single point with band energies, 6 runs (32 atoms, 12 k-points): from 11 s (bands at 2 k-points) to 2.2 min (bands at 320 k-points) on 16 vCPUs (AMD EPYC), summing to 7.1 min.", "BoltzTraP2, band interpolation and Boltzmann transport (32 atoms, 16 bands, 369 irreducible k-points): 6 s on 4 vCPUs (AMD EPYC).", "Together these used 1.9 vCPU-hours."]}}